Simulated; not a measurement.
{"fragment": "SiH3SiH2SiH2", "formula": "Si3H7", "face": "Mo₃Si(110)", "about": "Part of a network of reactions for the thermal atomic layer deposition of Mo3Si on itself. The slab was cut from the crystal at rev-vdW-DF2's lattice (a = 4.891 Å), and is 6.7 Å thick, with its lowest 44% of atoms held and Si outermost. In rev-vdW-DF2 it had the lowest surface energy of 15 endings of 5 low-index faces that aren't polar, each in its smallest cell, at chemical potentials midway between those of the film's equilibria with its two neighbouring solids. In rev-vdW-DF2's tests of this slab with Cl, CO and an adatom, a finer k-mesh than the energies' moved an energy of adsorption by up to 0.008 eV (0.5%), a wider cell (where the site was the same) by 0.005 eV (0.3%), and more held layers by 0.05 eV (3.1%), where the percentages are of those energies' mean size.", "method": "Plane-wave PAW DFT. rev-vdW-DF2 made the structures and vibrations, from starts that learned potentials proposed, and r²SCAN+rVV10, optB88-vdW and RPBE are single points on those structures. optB88-vdW is close kin to rev-vdW-DF2, so their agreement shows little, and RPBE has no dispersion, so it binds large fragments too weakly. A star marks what is adsorbed. Each fragment is alone in its cell on a clean face, where a film that grows is crowded and rough. Energies are electronic, with no zero-point energy unless they say so. The slab is Mo48Si24, with its lowest 32 atoms held, in a cell of 1.35 nm² by 25 Å, with a dipole correction. Its k-mesh is 2×2 shifted for structures and 3×3 shifted for energies, which are extrapolated from a Gaussian smearing of 0.2 eV. Each energy had a search for lower electronic states. rev-vdW-DF2's also tested for a magnet, and the other methods have spin only where it found one. Free molecules and solids were relaxed in rev-vdW-DF2 too, in cells and meshes of their own, and each method has one cutoff for them and the slab. Atoms count as bonded within 1.22 times the sum of their covalent radii plus 0.1 Å, and hollows of different stacking aren't told apart. Wavenumbers are with the slab held still, so by the reduced mass the stretch of a bond to one of its atoms is too low, by up to about half where that atom is much the lighter.", "search": "The learned potential PET-MAD relaxed 112 starts, which were made by docking it at random sites. It then tried 64 changes to the lowest. Another learned potential relaxed 144 more starts. DFT relaxed 5 of the proposed structures.", "known_errors": ["Against 9 binding energies of H, O and small molecules on Ru, Rh and Ir, derived from measurements, the mean absolute error was 0.33 eV (29% of the mean size) in rev-vdW-DF2, 0.49 (43%) in r²SCAN+rVV10, 0.33 (29%) in optB88-vdW and 0.29 (25%) in RPBE. In rev-vdW-DF2, all of them were too strong. RPBE's error is mostly that of NH₃ and two alkanes, which it binds too weakly or not at all. In rev-vdW-DF2, 7 differences between them of over 0.2 eV (0.61 on average) were 25% off, and 100% had the right sign. So rev-vdW-DF2 missed our pass mark (0.2 eV and 25%, with differences under 50% off and 85% right in sign). Trends between faces are barely tested. No measured case had a halogen, a precursor or a large ligand, or was on Mo or a compound.", "A random 75 early fragments were searched again, about three times as hard and from another seed. In rev-vdW-DF2 that found a state over 0.1 eV lower (3% of a mean formation energy) in 6 of them, by at most 0.8 eV. The larger ones among them had had about 50 to 65 starts on PET-MAD, where later ones have 112."], "first_starts_that_became_something_else_on_PET-MAD": {"SiH3SiH2* + SiH2*": 4, "SiH3SiH2Si* + 2 H*": 3, "SiH3SiH2SiH* + H*": 2, "SiH3SiHSiH2* + H*": 1, "others": 1}, "formation_energy_eV": {"reaction": "3 SiH4(g) → SiH3SiH2SiH2* + 2.5 H2(g)", "rev-vdW-DF2": -1.97, "r²SCAN+rVV10": -2.07, "optB88-vdW": -1.69, "RPBE": -0.87, "range": "1.20 eV, 73% of their mean size (0.38 eV without RPBE)", "signs": "agree"}, "in_rev-vdW-DF2": {"bonded": "Si to 2 Mo and 1 Si; H to 1 Mo (×2); Si to 2 Mo and 2 Si", "bonds_to_the_slab_Å": {"Si1–Si(s)": [2.32], "Si1–Mo(s)": [2.51, 2.6], "H2–Mo(s)": [1.83], "Si4–Mo(s)": [2.63, 2.65], "Si4–Si(s)": [2.73, 2.82], "H6–Mo(s)": [1.82]}, "own_bonds_Å": {"Si1–H2": 1.69, "Si1–H3": 1.5, "Si1–Si4": 2.67, "Si4–H5": 1.51, "Si4–H6": 1.71, "Si4–Si7": 2.41, "Si7–H8": 1.5, "Si7–H9": 1.5, "Si7–H10": 1.5}, "bader_charge_e": -0.43, "bader_charges_e": {"Si1": 0.95, "Si4": 0.93, "Si7": 1.9}, "work_function_eV": {"clean": 4.7, "with_it": 4.58}, "d_band_centre_of_the_bonded_atoms_when_clean_eV": -0.28, "largest_move_of_a_slab_atom_Å": 0.18, "wavenumbers_cm-1": "62 86 106 138 175 185 243 260 336 386 457 473 486 527 569 606 635 698 837 903 907 1112 1192 1515 1524 2013 2116 2124 2140 2145", "poses_and_their_eV_above_it_on_the_structures_mesh": [["Si to 2 Mo and 1 Si; H to 1 Mo (×2); Si to 2 Mo and 2 Si", 0.0], ["Si to 1 Mo; Si to 2 Mo and 2 Si; H to 1 Mo (×2)", 0.03], ["Si to 1 Mo and 1 Si; H to 1 Mo (×3); Si to 2 Mo and 1 Si", 0.09], ["Si to 2 Mo and 2 Si; H to 1 Mo (×2); Si to 1 Mo and 1 Si; H to 1 Si; Si to 1 Mo", 0.19], ["Si to 2 Mo and 2 Si (×2); H to 1 Mo (×3); Si to 1 Si", 0.21]], "structure_Å": "Si1 0.00 0.00 1.51; H2 0.03 -1.68 1.39; H3 0.31 -0.01 2.98; Si4 -2.42 1.11 1.71; H5 -2.48 2.27 2.68; H6 -4.09 1.27 1.36; Si7 -2.76 -0.71 3.24; H8 -2.16 -2.04 2.89; H9 -4.24 -0.87 3.33; H10 -2.22 -0.30 4.58; Mo(s) -0.06 -1.72 -0.43; Mo(s) -0.90 1.32 -0.42; Si(s) 1.66 0.55 0.00; Mo(s) -3.98 1.10 -0.44; Si(s) -2.47 -0.95 -0.07; Si(s) -2.46 3.34 -0.02"}, "run_times": ["a search for a fragment's poses with the learned potential PET-MAD (82 atoms): 605 s on 16 vCPUs (AMD EPYC).", "relaxations with a learned potential, and not DFT (82 atoms): 8 s on one shared H100.", "rev-vdW-DF2 relaxation of a slab, 6 runs (72 to 82 atoms): 31 to 163 s each on 16 vCPUs (AMD EPYC).", "rev-vdW-DF2 single point on a slab, with a search for lower electronic states, 4 runs (72 to 82 atoms): 15 to 437 s each on 16 vCPUs (AMD EPYC).", "r²SCAN+rVV10 single point on a slab, with a search for lower electronic states, 2 runs (72 to 82 atoms): 108 to 244 s each on 16 vCPUs (AMD EPYC).", "optB88-vdW single point on a slab, with a search for lower electronic states, 2 runs (72 to 82 atoms): 43 to 85 s each on 16 vCPUs (AMD EPYC).", "RPBE single point on a slab, with a search for lower electronic states, 2 runs (72 to 82 atoms): 35 to 52 s each on 16 vCPUs (AMD EPYC).", "rev-vdW-DF2 force constants of an adsorbate by finite differences in the DFT code, 2 runs (82 atoms): 599 to 612 s each on 16 vCPUs (AMD EPYC)."]}